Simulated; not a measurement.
{"formula": "Sr3USc2P6", "space_group": "C2/m", "property": "spin–orbit splittings at the band edges", "method": {"name": "r²SCAN with spin–orbit coupling", "program": "dft", "known_error": "In our tests on 11 semiconductors with no atom heavier than tellurium, r²SCAN's split-off energies were typically 5% under the measured ones (in Carrier and Wei, arXiv:cond-mat/0403409), while its gaps are usually too narrow, and its spin splittings have had only one test against measurement (Sakano et al., arXiv:1205.3005)."}, "notes": ["The bands, and so the gap, were made self-consistent with spin–orbit coupling, with no atom moved.", "The crystal has an inversion, which with time reversal keeps every level twofold, so no band's spins are split.", "Coordinates of k are in the reciprocal axes of the conventional cell.", "The remaining notes are on the crystal's structure and ground state.", "With spin–orbit coupling a gap in r²SCAN is usually too narrow, so it needn't be nearer the real one than the gap without."], "values": {"r²SCAN_gap_without_the_coupling_eV": 0.86, "r²SCAN_gap_with_the_coupling_eV": 0.68, "valence_top_at": "Γ", "conduction_bottom_at": "zone-boundary point k = (0, 1, 0.5)", "valence_spin_splitting_meV": 0, "valence_spin_splitting_coefficient_α_eV_Å": 0, "conduction_spin_splitting_meV": 0, "conduction_spin_splitting_coefficient_α_eV_Å": 0}, "structure": {"cell": {"a": 6.945, "b": 12.027, "c": 7.251, "beta": 108.57}, "sites": [["Sr", "2a", 0, 0, 0], ["Sr", "4g", 0, 0.331, 0], ["U", "2d", 0, 0.5, 0.5], ["Sc", "4h", 0, 0.1662, 0.5], ["P", "4i", 0.2427, 0, 0.7077], ["P", "8j", 0.2327, 0.3364, 0.7078]], "relaxed_in": "r²SCAN", "starting_structure": "a calculated one from the Alexandria database"}, "ground_state": {"method": "r²SCAN", "program": "dft", "energy_above_hull_meV_per_atom": 55, "magnetic_order": "none"}, "notes_on_the_results": {"notes": ["Without the coupling, neither edge is a threefold level that lies clear of the other bands, so no split-off energy is given.", "The remaining notes are on the crystal's structure and ground state.", "At its size, the gap in r²SCAN is typically 20 to 40% too narrow, by our tests, and can be under half the real one."]}, "run_times": {"this_property": ["r²SCAN+SOC single point with band energies (12 atoms, 60 k-points, with a search for the band edges over many further k-points): 33 s on 16 vCPUs (Intel Xeon)."]}}